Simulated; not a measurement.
{"formula": "SrDy2CuO5", "space_group": "Pnma", "property": "relaxed structure and formation energy", "method": {"name": "r²SCAN", "program": "our DFT code", "known_error": "On compounds of trivalent lanthanides with 4f in the core in our tests, it missed measured volumes by 1.5% and five formation enthalpies by 0.1 eV per atom on average. Its competing phases and elements may have used any of our builds. Put on one zero, their energies agreed within 0.13 meV per atom in nine of ten, but about one magnetic run in fifty ended in another state."}, "notes": ["A learned potential took the relaxation's first steps, and DFT finished it. No distortion of lower symmetry was looked for, except any that an order of spins or orbitals brings, so the crystal may be unstable against one.", "The hull is built from a list of measured and predicted phases of these elements, in the same method. Most of those were relaxed by a learned potential and then loosely by DFT, which in a few left the potential's cell as it was.", "A label such as Dy1 counts that element's sites, in the structure's order.", "Our list of phases has no other structure of this formula, so none was compared.", "Dy is calculated as trivalent, with its 4f electrons held in the core, so their moment and levels are left out. Its PAW file is pslibrary's, regenerated with an added f projector that was set by agreement with VASP.", "Holding 4f in the core leaves false steps in formation energy from one lanthanide to the next. In our tests against measurement, and relative to La₂O₃, the sesquioxides in plain r²SCAN are bound too weakly by 0.4 eV for each Pr, 0.25 for Nd and 0.1 for Sm, and too strongly by up to 0.1 for Tb to Er and 0.2 for Tm. Gd's and Lu's, with 4f in the valence, are 0.15 and 0.2 too weak on that scale. The steps are smaller in alloys. The energy above the hull mostly cancels these steps. A frozen 4f shell overstates the lanthanides' contraction. In our r²SCAN tests against measured cells, insulators' volumes were typically 2% too large with Pr or Nd and 1 to 2% too small with Dy to Tm, against 0.5% too large with Y, La or Lu.", "Its gap is called direct or indirect in the zone of the magnetic cell, which is twice as large as the crystal's primitive cell and folds its bands.", "r²SCAN can choose the wrong magnetic order, or give one to a crystal that really has none."], "caution": "Some of these results are doubtful; see the notes after them.", "structure": {"cell": {"a": 11.986, "b": 5.598, "c": 7.086}, "sites": [["Sr", "4c", 0.0875, 0.25, 0.081], ["Dy", "4c", 0.2127, 0.25, 0.6148], ["Dy", "4c", 0.4264, 0.25, 0.8951], ["Cu", "4c", 0.3373, 0.25, 0.2812], ["O", "4c", 0.4048, 0.25, 0.5732], ["O", "8d", 0.0665, 0.5086, 0.6672], ["O", "8d", 0.224, 0.0069, 0.3493]], "relaxed_in": "r²SCAN", "before_relaxation": {"source": "a measured one from the Crystallography Open Database", "space_group": "Pnma", "cell": {"a": 12.081, "b": 5.604, "c": 7.13}, "sites": [["Sr", "4c", 0.0866, 0.25, 0.072], ["Dy", "4c", 0.2125, 0.25, 0.6157], ["Dy", "4c", 0.4265, 0.25, 0.8936], ["Cu", "4c", 0.3409, 0.25, 0.2873], ["O", "4c", 0.4146, 0.25, 0.5677], ["O", "8d", 0.0643, 0.5125, 0.6798], ["O", "8d", 0.229, 0.0091, 0.3487]]}}, "values": {"formation_energy_eV_per_atom": -3.007, "energy_above_hull_meV_per_atom": 29, "band_gap_eV": 1.64, "gap_is_direct": true, "least_direct_gap_eV": 1.64, "density_g_per_cm3": 7.77, "volume_Å3_per_atom": 13.21, "magnetic_order_without_4f_moments": "antiferromagnetic", "kind_of_order_is_decided_in_this_method": true, "net_moment_without_4f_moments_μB_per_formula_unit": 0.0, "dimensions_of_bonding": 3, "is_polar": false, "nearest_neighbours_Å": {"Cu–O": 1.95, "Dy–O": 2.26, "Sr–O": 2.45}, "neighbours": {"Sr": "11 O (1 at 2.45 and 10 at 2.80 to 3.28 Å) and 1 Cu at 3.15 Å", "Dy1 and Dy2": "7 O at 2.26 to 2.36 Å and 1 Cu at 2.80 to 2.94 Å", "Cu": "5 O (2 at 1.95, 2 at 1.98 and 1 at 2.22 Å) and 2 Dy at 2.80 and 2.94 Å [CuO₅ square pyramid]", "O1": "1 Cu at 2.22 Å, 2 Dy at 2.30 and 2.32 Å and 3 Sr (1 at 2.45 and 2 at 2.80 Å)", "O2": "1 Cu at 1.95 Å, 3 Dy (1 at 2.26, 1 at 2.30 and 1 at 2.36 Å) and 2 Sr at 2.90 and 3.28 Å", "O3": "1 Cu at 1.98 Å, 3 Dy at 2.33 Å and 2 Sr at 2.85 and 3.14 Å"}, "shortest_distances_of_other_pairs_Å": {"Dy–Dy": 3.24, "Sr–Dy": 3.58, "Sr–Sr": 3.68}, "lowest_mixture_of_other_formulas": [{"formula": "Dy2O3", "space_group": "Ia-3", "share_of_atoms": 0.556, "formation_energy_eV_per_atom": -3.911, "structure_is_from": "the Materials Project"}, {"formula": "SrCuO2", "space_group": "Cmcm", "share_of_atoms": 0.444, "formation_energy_eV_per_atom": -1.941, "structure_is_from": "the Materials Project"}], "energy_above_that_mixture_meV_per_atom": 29}, "measured": ["Measured at an unlisted temperature: a = 12.081 Å, b = 5.604 Å and c = 7.130 Å (Wong-Ng et al., Journal of Solid State Chemistry 179, 1588, 2006; COD 1529005). The relaxed volume is 1.5% smaller. In the measured cell, the relaxed fractional coordinates put every atom within 0.13 Å of its measured place.", "Measured: volume 13.41 Å³/atom (diffraction)."], "notes_on_the_results": {"notes": ["Through its 11 O, Sr shares faces with 2 Sr, 6 Dy and 3 Cu, edges with 3 Dy and 1 Cu, and corners with 6 Sr and 5 Dy. Through its 7 O, Dy1 shares faces with 3 Sr, 1 Dy and 1 Cu, edges with 1 Sr, 3 Dy and 2 Cu, and corners with 3 Sr and 4 Dy. Through its 7 O, Dy2 shares faces with 3 Sr and 1 Dy, edges with 2 Sr, 5 Dy and 1 Cu, and corners with 2 Sr and 5 Cu. Through its 5 O, Cu shares faces with 3 Sr and 1 Dy, edges with 1 Sr and 3 Dy, and corners with 5 Dy.", "The formation energy is relative to fcc Sr (ferromagnetic in r²SCAN, unlike the real metal; the moments lower that metal by about 8 meV per Sr atom), hcp Dy (taken without spin, though weak 5d moments would lower that metal by about 20 meV per atom in r²SCAN with 4f frozen), fcc Cu and O₂ molecules.", "The relaxed crystal is itself among the listed phases, one from the Materials Project, and the Materials Project or the COD lists a sample in its space group.", "Without a U, the gap in r²SCAN of a compound with moments on an open d shell can be several times too narrow."]}, "run_times": {"relaxation_and_ground_state": ["The learned potential PET-OMat, first guess at the structure, which DFT may not use (36 atoms): 11 s on 4 vCPUs (AMD EPYC).", "Our DFT code, r²SCAN single point, 21 runs (spin-polarised): from 17 s (36 atoms, 48 k-points, light settings) to 64 s (72 atoms, 32 k-points, light settings) on 16 vCPUs (AMD EPYC), summing to 12 min.", "Our DFT code, r²SCAN single point (36 atoms, 48 k-points, light settings): 27 s on 4 vCPUs (AMD EPYC).", "Our DFT code, r²SCAN relaxation (36 atoms, 48 k-points, spin-polarised, 5 steps): 32 s on 16 vCPUs (AMD EPYC).", "Our DFT code, r²SCAN single point with band energies, 3 runs (72 atoms, 48 k-points, spin-polarised): from 1.9 min (bands at 23 k-points) to 2.5 min (bands at 55 k-points) on 16 vCPUs (AMD EPYC), summing to 6.4 min.", "Together these used 5.2 vCPU-hours."]}}